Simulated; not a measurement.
{"material": "amorphous Lu₂O₃ on Ge", "family": "amorphous insulators on silicon, germanium and other cubic channels", "design": {"channel": "Ge", "host": "Lu", "guest": null, "share": 0.3, "nitrogen": 0}, "what": "one periodic stack of amorphous Lu₂O₃ and Ge(001), with two interfaces", "formula": "Lu48Ge88O88", "method": "A stack is periodic, with two abrupt interfaces on Ge(001), and has no native oxide, interlayer, hydrogen or fixed charge. The insulator has just enough extra anions to take the electrons of the faces' cut bonds. The insulator was melted and quenched between the faces by the learned potential PET-MAD, with every mass set to 25 u, under restraints that keep the channel whole, its back bonds free of anions, the anions apart and the film unpolarised. Then r²SCAN relaxed it for up to about eight steps at one k-point, with the channel's inner planes held, and lined up the two sides by the potentials at their atoms. The insulator's edges are medians over 6 cells of the glass alone, which PET-MAD quenched and r²SCAN relaxed. They are from PBE0 with 1/ε∞ of exact exchange, in one snapshot of PET-MAD's zero-point and 300 K vibrations. The channel's edges are HSE06's at r²SCAN's lattice, with the valence edge raised as spin–orbit coupling raises r²SCAN's. The code is our DFT code, but for the channel's lattice and spin–orbit shift and the glass's ε∞, which are VASP's.", "check_against_measurements": {"summary": "This method failed its check, against internal photoemission from one group on 12 channels and photoemission from seven groups on silicon. Between channels, a change in the insulator's conduction edge over the channel's valence edge was 0.68 eV off (root mean square), where 0.5 was allowed and predicting no change gives 0.70. A change of insulator was 0.69 eV off for electrons, against 0.64, and 0.87 for holes, against 0.92. Without silica, both were about twice as far off as predicting no change. Against internal photoemission, the conduction edges of insulators other than silica lay 0.5 eV too low on silicon, on average, and 0.5 eV too high on germanium. Barriers for holes were 0.7 eV too high on average, and Al₂O₃'s and HfO₂'s on silicon 0.9 to 2.3 eV too high. Nine of the alloy channels weren't compared, SiGe among them. The channel's gap, which the barrier for electrons subtracts, is unchecked, as are the density, the permittivity and the bonds.", "properties": {}}, "caveats": ["The potential feels no long-range field, and it sets where the ions near the interface end up, and so the interface's dipole. Melting eight pairs again in r²SCAN moved their mean barriers by up to 0.7 eV, and the standard errors leave that out.", "A stack has a gap if r²SCAN gives it over 0.3 eV at its one k-point. The others are averaged in, and the mean is unsound if they are the majority.", "By our own rule, a cell is partly crystallised if its cations' strongest Bragg peak is over half a perfect crystal's. Glassy ones have 0.15 to 0.4 of it, and some lie between.", "The hybrid's gaps of these glasses can miss those of real films by about 2 eV either way. Silica's is 9.9 eV against a measured 8.9 (Afanas'ev and Stesmans, 2000)."], "this_stack": {"electron_barrier_ev": 2.604, "hole_barrier_ev": 2.273, "r2scan_gap_at_one_k_point_ev": 1.016}, "mean_of_all_stacks": {"electron_barrier_ev": 2.589, "hole_barrier_ev": 2.287, "percent_with_a_gap": 80.0}, "partly_crystallised": false, "strongest_bragg_peak_of_the_cations": 0.345, "mean_atom_of_the_channel_faces": {"bonds_to_insulator_anions": 2.062, "bonds_to_insulator_cations": 0.0, "bonds_along_the_face": 0.0, "share_with_under_four_bonds": 0.0}, "largest_force_left_ev_angstrom": 0.074, "quench_ps": 14.7, "structure_from_learned_potential": {"lattice_angstrom": [[11.361, 0.0, 0.0], [0.0, 11.361, 0.0], [0.0, 0.0, 30.61]], "sites_fractional": [["Ge", 0.0217, 0.0321, 0.4715], ["Ge", 0.2561, 0.2247, 0.4649], ["Ge", 0.0166, 0.5092, 0.4578], ["Ge", 0.2277, 0.7418, 0.4633], ["Ge", 0.5082, 0.997, 0.4646], ["Ge", 0.7093, 0.223, 0.4689], ["Ge", 0.5298, 0.5357, 0.462], ["Ge", 0.7558, 0.7294, 0.4558], ["Ge", 0.1406, 0.3686, 0.4184], ["Ge", 0.3815, 0.1134, 0.4161], ["Ge", 0.1183, 0.886, 0.4202], ["Ge", 0.378, 0.6356, 0.4186], ["Ge", 0.6184, 0.3703, 0.4189], ["Ge", 0.8737, 0.1325, 0.4244], ["Ge", 0.6302, 0.871, 0.4174], ["Ge", 0.8765, 0.6099, 0.4103], ["Ge", 0.0006, 0.2512, 0.3738], ["Ge", 0.2476, 0.9971, 0.3713], ["Ge", 0.0003, 0.7528, 0.3716], ["Ge", 0.2563, 0.5027, 0.3724], ["Ge", 0.4965, 0.2499, 0.3709], ["Ge", 0.7548, 0.0038, 0.3739], ["Ge", 0.5015, 0.754, 0.3707], ["Ge", 0.7434, 0.4887, 0.3696], ["Ge", 0.125, 0.125, 0.3248], ["Ge", 0.375, 0.375, 0.3248], ["Ge", 0.125, 0.625, 0.3248], ["Ge", 0.375, 0.875, 0.3248], ["Ge", 0.625, 0.125, 0.3248], ["Ge", 0.875, 0.375, 0.3248], ["Ge", 0.625, 0.625, 0.3248], ["Ge", 0.875, 0.875, 0.3248], ["Ge", 0.0, 0.0, 0.2784], ["Ge", 0.25, 0.25, 0.2784], ["Ge", 0.0, 0.5, 0.2784], ["Ge", 0.25, 0.75, 0.2784], ["Ge", 0.5, 0.0, 0.2784], ["Ge", 0.75, 0.25, 0.2784], ["Ge", 0.5, 0.5, 0.2784], ["Ge", 0.75, 0.75, 0.2784], ["Ge", 0.125, 0.375, 0.232], ["Ge", 0.375, 0.125, 0.232], ["Ge", 0.125, 0.875, 0.232], ["Ge", 0.375, 0.625, 0.232], ["Ge", 0.625, 0.375, 0.232], ["Ge", 0.875, 0.125, 0.232], ["Ge", 0.625, 0.875, 0.232], ["Ge", 0.875, 0.625, 0.232], ["Ge", 0.0, 0.25, 0.1856], ["Ge", 0.25, 0.0, 0.1856], ["Ge", 0.0, 0.75, 0.1856], ["Ge", 0.25, 0.5, 0.1856], ["Ge", 0.5, 0.25, 0.1856], ["Ge", 0.75, 0.0, 0.1856], ["Ge", 0.5, 0.75, 0.1856], ["Ge", 0.75, 0.5, 0.1856], ["Ge", 0.125, 0.125, 0.1392], ["Ge", 0.375, 0.375, 0.1392], ["Ge", 0.125, 0.625, 0.1392], ["Ge", 0.375, 0.875, 0.1392], ["Ge", 0.625, 0.125, 0.1392], ["Ge", 0.875, 0.375, 0.1392], ["Ge", 0.625, 0.625, 0.1392], ["Ge", 0.875, 0.875, 0.1392], ["Ge", 0.0006, 0.9997, 0.0939], ["Ge", 0.2507, 0.2516, 0.09], ["Ge", 0.9982, 0.5021, 0.0889], ["Ge", 0.249, 0.7495, 0.0911], ["Ge", 0.4989, 0.0052, 0.0896], ["Ge", 0.7463, 0.2566, 0.0907], ["Ge", 0.5069, 0.4938, 0.0936], ["Ge", 0.7523, 0.7513, 0.093], ["Ge", 0.1291, 0.3775, 0.0416], ["Ge", 0.3731, 0.1289, 0.0395], ["Ge", 0.1142, 0.8713, 0.0458], ["Ge", 0.3844, 0.6226, 0.0493], ["Ge", 0.6, 0.3559, 0.0418], ["Ge", 0.889, 0.1361, 0.0487], ["Ge", 0.6392, 0.8863, 0.0466], ["Ge", 0.8637, 0.6254, 0.0427], ["Ge", 0.0263, 0.2308, 0.9946], ["Ge", 0.2243, 0.0073, 0.9992], ["Ge", 0.9688, 0.7729, 0.9957], ["Ge", 0.2745, 0.4926, 0.9993], ["Ge", 0.4468, 0.2485, 0.9739], ["Ge", 0.78, 0.0065, 0.001], ["Ge", 0.529, 0.7379, 0.0071], ["Ge", 0.7182, 0.5037, 0.0008], ["O", 0.387, 0.1479, 0.9307], ["O", 0.6776, 0.2935, 0.6408], ["O", 0.9977, 0.5916, 0.7682], ["O", 0.2359, 0.1029, 0.7241], ["Lu", 0.0938, 0.5978, 0.8282], ["O", 0.9711, 0.2559, 0.5686], ["Lu", 0.5122, 0.3584, 0.5538], ["O", 0.0707, 0.5046, 0.8893], ["O", 0.1288, 0.1186, 0.9713], ["O", 0.0142, 0.7219, 0.9438], ["Lu", 0.763, 0.2714, 0.9226], ["O", 0.4543, 0.9661, 0.6032], ["O", 0.7859, 0.4552, 0.9522], ["O", 0.9541, 0.9296, 0.6073], ["Lu", 0.7525, 0.7543, 0.8358], ["Lu", 0.3207, 0.8358, 0.5782], ["Lu", 0.3691, 0.768, 0.7253], ["O", 0.7049, 0.6208, 0.8847], ["Lu", 0.0469, 0.7995, 0.6436], ["O", 0.1147, 0.6302, 0.4718], ["O", 0.2108, 0.1044, 0.8196], ["O", 0.7926, 0.928, 0.8598], ["Lu", 0.5633, 0.1453, 0.6584], ["O", 0.1904, 0.4467, 0.6568], ["O", 0.6511, 0.2777, 0.848], ["Lu", 0.6021, 0.0144, 0.5615], ["O", 0.3514, 0.6634, 0.8922], ["Lu", 0.2895, 0.4756, 0.8956], ["O", 0.9796, 0.3717, 0.7099], ["O", 0.8872, 0.4089, 0.6277], ["O", 0.2297, 0.5824, 0.9559], ["O", 0.5981, 0.0687, 0.7811], ["Lu", 0.3808, 0.7724, 0.8336], ["O", 0.5497, 0.4525, 0.7824], ["O", 0.3696, 0.1716, 0.6462], ["O", 0.0764, 0.9759, 0.8855], ["O", 0.2286, 0.7705, 0.5196], ["Lu", 0.6059, 0.639, 0.5583], ["O", 0.3177, 0.8857, 0.7793], ["O", 0.7456, 0.5782, 0.7958], ["O", 0.4451, 0.9632, 0.5153], ["Lu", 0.0121, 0.324, 0.8771], ["Lu", 0.7861, 0.2922, 0.5811], ["O", 0.9924, 0.1387, 0.6569], ["O", 0.9258, 0.6852, 0.8494], ["Lu", 0.2224, 0.0926, 0.8972], ["O", 0.4241, 0.4126, 0.6142], ["O", 0.1802, 0.714, 0.603], ["O", 0.3618, 0.809, 0.6563], ["O", 0.4649, 0.0073, 0.7099], ["Lu", 0.5837, 0.2685, 0.7698], ["O", 0.4868, 0.4605, 0.8823], ["Lu", 0.3121, 0.9977, 0.6672], ["O", 0.8655, 0.1648, 0.875], ["O", 0.4134, 0.2371, 0.8073], ["O", 0.9306, 0.6917, 0.5868], ["O", 0.6255, 0.0919, 0.4867], ["Lu", 0.5488, 0.8039, 0.6395], ["Lu", 0.2197, 0.2934, 0.8053], ["O", 0.5749, 0.2782, 0.9424], ["O", 0.1281, 0.1487, 0.4895], ["O", 0.9929, 0.4725, 0.5129], ["O", 0.6696, 0.8298, 0.563], ["Lu", 0.4842, 0.2476, 0.8756], ["Lu", 0.9015, 0.9978, 0.9065], ["Lu", 0.8558, 0.8502, 0.5557], ["Lu", 0.8279, 0.0255, 0.65], ["Lu", 0.6223, 0.6115, 0.744], ["O", 0.568, 0.0768, 0.8783], ["O", 0.5624, 0.7736, 0.7088], ["O", 0.86, 0.7779, 0.4929], ["Lu", 0.9269, 0.7706, 0.7447], ["O", 0.2177, 0.9937, 0.5941], ["O", 0.7676, 0.0936, 0.5857], ["O", 0.1789, 0.2349, 0.5942], ["O", 0.4907, 0.7999, 0.9564], ["O", 0.2639, 0.9269, 0.9516], ["Lu", 0.0466, 0.0813, 0.5842], ["O", 0.4777, 0.5102, 0.5147], ["O", 0.88, 0.8978, 0.9749], ["O", 0.9575, 0.2747, 0.9459], ["O", 0.8457, 0.4208, 0.8641], ["O", 0.2536, 0.3783, 0.7412], ["O", 0.7354, 0.1247, 0.7007], ["Lu", 0.3459, 0.3372, 0.6807], ["Lu", 0.1086, 0.5167, 0.7169], ["Lu", 0.3734, 0.0652, 0.7716], ["O", 0.1551, 0.902, 0.6842], ["O", 0.664, 0.6476, 0.6282], ["O", 0.0259, 0.9111, 0.7722], ["Lu", 0.1229, 0.3369, 0.5393], ["O", 0.5148, 0.2812, 0.7056], ["Lu", 0.6459, 0.9449, 0.7281], ["O", 0.3544, 0.3823, 0.9649], ["O", 0.4532, 0.5273, 0.6969], ["O", 0.2436, 0.635, 0.7388], ["O", 0.3279, 0.9389, 0.8694], ["Lu", 0.8925, 0.5779, 0.9045], ["O", 0.6463, 0.6361, 0.4834], ["O", 0.6155, 0.6193, 0.9802], ["O", 0.3145, 0.2685, 0.5169], ["O", 0.2618, 0.4892, 0.8256], ["O", 0.7317, 0.5034, 0.6965], ["O", 0.5446, 0.8017, 0.8675], ["O", 0.1806, 0.7521, 0.8482], ["Lu", 0.0857, 0.6388, 0.5466], ["Lu", 0.2995, 0.5616, 0.6151], ["Lu", 0.3387, 0.137, 0.5793], ["O", 0.7514, 0.8073, 0.7659], ["Lu", 0.149, 0.9262, 0.8221], ["O", 0.6989, 0.3022, 0.5175], ["Lu", 0.8432, 0.5851, 0.6417], ["O", 0.5244, 0.1824, 0.5769], ["O", 0.4628, 0.6777, 0.7812], ["O", 0.043, 0.3603, 0.8102], ["Lu", 0.0605, 0.0253, 0.7174], ["Lu", 0.4735, 0.9467, 0.91], ["O", 0.4428, 0.686, 0.5864], ["O", 0.9116, 0.9, 0.6934], ["O", 0.6543, 0.9543, 0.6538], ["O", 0.7626, 0.0868, 0.9519], ["Lu", 0.5345, 0.6484, 0.9119], ["Lu", 0.1996, 0.759, 0.9199], ["Lu", 0.5878, 0.4666, 0.6497], ["Lu", 0.3719, 0.5111, 0.7678], ["Lu", 0.8009, 0.3132, 0.6963], ["Lu", 0.8863, 0.441, 0.7859], ["O", 0.6517, 0.46, 0.5789], ["O", 0.209, 0.2864, 0.8806], ["O", 0.1912, 0.4955, 0.5642], ["O", 0.98, 0.9879, 0.5238], ["Lu", 0.7103, 0.0871, 0.8375], ["O", 0.7651, 0.3153, 0.7641], ["Lu", 0.047, 0.3183, 0.642], ["Lu", 0.6535, 0.4686, 0.8431], ["O", 0.9796, 0.6573, 0.6831]]}, "structure_after_r2scan": {"lattice_angstrom": [[11.361, 0.0, 0.0], [0.0, 11.361, 0.0], [0.0, 0.0, 30.61]], "sites_fractional": [["Ge", 0.0157, 0.0297, 0.4711], ["Ge", 0.2495, 0.2222, 0.4648], ["Ge", 0.0145, 0.5072, 0.4561], ["Ge", 0.2248, 0.7377, 0.4633], ["Ge", 0.5075, 0.9961, 0.4619], ["Ge", 0.7068, 0.2221, 0.4676], ["Ge", 0.5255, 0.534, 0.4605], ["Ge", 0.7549, 0.7249, 0.4556], ["Ge", 0.1384, 0.3667, 0.4179], ["Ge", 0.3781, 0.1135, 0.4157], ["Ge", 0.1177, 0.8843, 0.4211], ["Ge", 0.3762, 0.6355, 0.4179], ["Ge", 0.6164, 0.3693, 0.4187], ["Ge", 0.8712, 0.1315, 0.4241], ["Ge", 0.6315, 0.8693, 0.4172], ["Ge", 0.875, 0.6089, 0.4093], ["Ge", 0.999, 0.2494, 0.3731], ["Ge", 0.2452, 0.9953, 0.3708], ["Ge", 0.0002, 0.7524, 0.3712], ["Ge", 0.2548, 0.5017, 0.3718], ["Ge", 0.4949, 0.2496, 0.3704], ["Ge", 0.7537, 0.0031, 0.373], ["Ge", 0.5015, 0.7535, 0.3702], ["Ge", 0.7418, 0.4874, 0.3688], ["Ge", 0.125, 0.125, 0.3248], ["Ge", 0.375, 0.375, 0.3248], ["Ge", 0.125, 0.625, 0.3248], ["Ge", 0.375, 0.875, 0.3248], ["Ge", 0.625, 0.125, 0.3248], ["Ge", 0.875, 0.375, 0.3248], ["Ge", 0.625, 0.625, 0.3248], ["Ge", 0.875, 0.875, 0.3248], ["Ge", 0.0, 0.0, 0.2784], ["Ge", 0.25, 0.25, 0.2784], ["Ge", 0.0, 0.5, 0.2784], ["Ge", 0.25, 0.75, 0.2784], ["Ge", 0.5, 0.0, 0.2784], ["Ge", 0.75, 0.25, 0.2784], ["Ge", 0.5, 0.5, 0.2784], ["Ge", 0.75, 0.75, 0.2784], ["Ge", 0.125, 0.375, 0.232], ["Ge", 0.375, 0.125, 0.232], ["Ge", 0.125, 0.875, 0.232], ["Ge", 0.375, 0.625, 0.232], ["Ge", 0.625, 0.375, 0.232], ["Ge", 0.875, 0.125, 0.232], ["Ge", 0.625, 0.875, 0.232], ["Ge", 0.875, 0.625, 0.232], ["Ge", 0.0, 0.25, 0.1856], ["Ge", 0.25, 0.0, 0.1856], ["Ge", 0.0, 0.75, 0.1856], ["Ge", 0.25, 0.5, 0.1856], ["Ge", 0.5, 0.25, 0.1856], ["Ge", 0.75, 0.0, 0.1856], ["Ge", 0.5, 0.75, 0.1856], ["Ge", 0.75, 0.5, 0.1856], ["Ge", 0.125, 0.125, 0.1392], ["Ge", 0.375, 0.375, 0.1392], ["Ge", 0.125, 0.625, 0.1392], ["Ge", 0.375, 0.875, 0.1392], ["Ge", 0.625, 0.125, 0.1392], ["Ge", 0.875, 0.375, 0.1392], ["Ge", 0.625, 0.625, 0.1392], ["Ge", 0.875, 0.875, 0.1392], ["Ge", 0.0011, 0.9979, 0.0948], ["Ge", 0.2508, 0.2504, 0.0912], ["Ge", 0.9985, 0.5007, 0.0902], ["Ge", 0.249, 0.7484, 0.0925], ["Ge", 0.4996, 0.0038, 0.0908], ["Ge", 0.7463, 0.2556, 0.092], ["Ge", 0.5061, 0.4931, 0.0946], ["Ge", 0.7528, 0.7509, 0.0941], ["Ge", 0.1265, 0.3738, 0.0432], ["Ge", 0.3726, 0.1266, 0.0414], ["Ge", 0.1143, 0.8677, 0.0471], ["Ge", 0.3806, 0.6192, 0.0506], ["Ge", 0.5981, 0.3518, 0.044], ["Ge", 0.8854, 0.1313, 0.0503], ["Ge", 0.636, 0.8819, 0.0476], ["Ge", 0.8633, 0.6229, 0.0446], ["Ge", 0.0237, 0.2237, 0.9974], ["Ge", 0.224, 0.0051, 0.0024], ["Ge", 0.9695, 0.7682, 0.9983], ["Ge", 0.2707, 0.489, 0.0014], ["Ge", 0.4426, 0.2438, 0.976], ["Ge", 0.7785, 1.0, 0.0032], ["Ge", 0.5264, 0.7308, 0.0097], ["Ge", 0.7152, 0.5, 0.0062], ["O", 0.3796, 0.1464, 0.9339], ["O", 0.6534, 0.2997, 0.6433], ["O", 0.9973, 0.5923, 0.7692], ["O", 0.2269, 0.0971, 0.7255], ["Lu", 0.0822, 0.5908, 0.8314], ["O", 0.9567, 0.2514, 0.5695], ["Lu", 0.4947, 0.3578, 0.5526], ["O", 0.063, 0.494, 0.8922], ["O", 0.1259, 0.1129, 0.9751], ["O", 0.0135, 0.7171, 0.9467], ["Lu", 0.7598, 0.2673, 0.9251], ["O", 0.4493, 0.9607, 0.6024], ["O", 0.7852, 0.4473, 0.9592], ["O", 0.9422, 0.9279, 0.6073], ["Lu", 0.7465, 0.7421, 0.8392], ["Lu", 0.3132, 0.8288, 0.5792], ["Lu", 0.3696, 0.7716, 0.7269], ["O", 0.6986, 0.6082, 0.8879], ["Lu", 0.0374, 0.796, 0.643], ["O", 0.1108, 0.6279, 0.471], ["O", 0.2034, 0.0968, 0.8238], ["O", 0.7873, 0.9161, 0.8629], ["Lu", 0.5586, 0.1405, 0.6575], ["O", 0.1809, 0.4391, 0.6577], ["O", 0.647, 0.2653, 0.8505], ["Lu", 0.5899, 0.0127, 0.559], ["O", 0.3437, 0.657, 0.8949], ["Lu", 0.2789, 0.4692, 0.8976], ["O", 0.9663, 0.3786, 0.7124], ["O", 0.873, 0.402, 0.6292], ["O", 0.223, 0.5761, 0.9583], ["O", 0.5966, 0.0584, 0.7829], ["Lu", 0.3752, 0.7623, 0.8355], ["O", 0.545, 0.4452, 0.7848], ["O", 0.3627, 0.1625, 0.6461], ["O", 0.0769, 0.9579, 0.8906], ["O", 0.2258, 0.7638, 0.5196], ["Lu", 0.5976, 0.6361, 0.5564], ["O", 0.3073, 0.881, 0.784], ["O", 0.7493, 0.5647, 0.7982], ["O", 0.4431, 0.9579, 0.5117], ["Lu", 0.0033, 0.3129, 0.879], ["Lu", 0.7692, 0.2887, 0.5819], ["O", 0.9799, 0.1381, 0.6594], ["O", 0.9183, 0.6759, 0.8549], ["Lu", 0.2185, 0.0849, 0.8986], ["O", 0.412, 0.4084, 0.6125], ["O", 0.1706, 0.7095, 0.6024], ["O", 0.3539, 0.8014, 0.6559], ["O", 0.4449, 0.9689, 0.716], ["Lu", 0.577, 0.2581, 0.7723], ["O", 0.4811, 0.4505, 0.8851], ["Lu", 0.3046, 0.9902, 0.668], ["O", 0.8643, 0.153, 0.878], ["O", 0.4059, 0.2286, 0.811], ["O", 0.9233, 0.6883, 0.5873], ["O", 0.6242, 0.0904, 0.4846], ["Lu", 0.5425, 0.7986, 0.6392], ["Lu", 0.2129, 0.2883, 0.8077], ["O", 0.573, 0.271, 0.9461], ["O", 0.1204, 0.1465, 0.4891], ["O", 0.9853, 0.47, 0.5108], ["O", 0.6623, 0.8287, 0.562], ["Lu", 0.478, 0.2423, 0.8779], ["Lu", 0.8992, 0.9873, 0.9087], ["Lu", 0.8473, 0.8429, 0.5557], ["Lu", 0.8172, 0.02, 0.6517], ["Lu", 0.6235, 0.6027, 0.7474], ["O", 0.5591, 0.0673, 0.8813], ["O", 0.5595, 0.755, 0.7076], ["O", 0.8591, 0.7631, 0.4943], ["Lu", 0.9188, 0.7661, 0.7452], ["O", 0.2089, 0.989, 0.593], ["O", 0.7441, 0.0965, 0.5909], ["O", 0.1657, 0.231, 0.5942], ["O", 0.4873, 0.7894, 0.959], ["O", 0.2665, 0.9257, 0.9556], ["Lu", 0.0374, 0.0767, 0.5842], ["O", 0.4688, 0.5112, 0.5125], ["O", 0.8794, 0.892, 0.9785], ["O", 0.9539, 0.2652, 0.9492], ["O", 0.834, 0.4037, 0.8757], ["O", 0.2419, 0.3743, 0.7435], ["O", 0.7259, 0.1261, 0.6999], ["Lu", 0.3396, 0.3277, 0.6843], ["Lu", 0.1078, 0.5193, 0.7166], ["Lu", 0.3658, 0.061, 0.7718], ["O", 0.1433, 0.9028, 0.6826], ["O", 0.6611, 0.6458, 0.6253], ["O", 0.0175, 0.9073, 0.7726], ["Lu", 0.1075, 0.3312, 0.5382], ["O", 0.486, 0.2338, 0.714], ["Lu", 0.6354, 0.9307, 0.7303], ["O", 0.3515, 0.3781, 0.9687], ["O", 0.4443, 0.4922, 0.6981], ["O", 0.2464, 0.6314, 0.7366], ["O", 0.319, 0.9233, 0.8744], ["Lu", 0.8876, 0.5662, 0.9097], ["O", 0.642, 0.6335, 0.4818], ["O", 0.6104, 0.6103, 0.9839], ["O", 0.3027, 0.2697, 0.5168], ["O", 0.2536, 0.4827, 0.8273], ["O", 0.7215, 0.5035, 0.696], ["O", 0.54, 0.7903, 0.8702], ["O", 0.1733, 0.7441, 0.8489], ["Lu", 0.0761, 0.6354, 0.5457], ["Lu", 0.2861, 0.5527, 0.615], ["Lu", 0.3268, 0.1355, 0.5798], ["O", 0.741, 0.7918, 0.7678], ["Lu", 0.1422, 0.9183, 0.8226], ["O", 0.6989, 0.2988, 0.5164], ["Lu", 0.8366, 0.5805, 0.6425], ["O", 0.5116, 0.1816, 0.5734], ["O", 0.4585, 0.6727, 0.7817], ["O", 0.0313, 0.3521, 0.8122], ["Lu", 0.0516, 0.024, 0.7178], ["Lu", 0.4692, 0.934, 0.9126], ["O", 0.4361, 0.6773, 0.5867], ["O", 0.9008, 0.8946, 0.6946], ["O", 0.6427, 0.9486, 0.6585], ["O", 0.76, 0.0776, 0.9542], ["Lu", 0.5277, 0.6349, 0.9142], ["Lu", 0.1945, 0.7659, 0.9195], ["Lu", 0.5766, 0.4741, 0.6473], ["Lu", 0.3667, 0.5055, 0.7688], ["Lu", 0.7889, 0.3087, 0.695], ["Lu", 0.8895, 0.4322, 0.7782], ["O", 0.6393, 0.4558, 0.5766], ["O", 0.2021, 0.2803, 0.883], ["O", 0.1741, 0.4887, 0.5651], ["O", 0.9696, 0.9855, 0.5231], ["Lu", 0.7025, 0.076, 0.8409], ["O", 0.7557, 0.3122, 0.7631], ["Lu", 0.0367, 0.3148, 0.6419], ["Lu", 0.6552, 0.456, 0.845], ["O", 0.9734, 0.6543, 0.6835]]}, "definitions": "The barrier for holes is the channel's valence edge less the insulator's, and that for electrons is the insulator's conduction edge less the channel's. By our own rule, the glass's valence edge passes over one filled level for every 20 anions, which in oxides usually puts it 0.2 to 0.7 eV under the highest, and with nitrogen can put it further. Its conduction edge passes over up to as many empty levels that are spread over fewer than ten atoms.", "run_times": ["r²SCAN and HSE06 on the channel's crystal in our DFT code (8 atoms): 44 s on 16 vCPUs (Intel Xeon).", "melt, quench and vibrations of the glass with PET-MAD, 6 runs (100 atoms): 776 to 1,995 s each on 4 vCPUs (AMD EPYC, Intel Xeon).", "r²SCAN relaxation of the glass in our DFT code, 6 runs (100 atoms): 135 to 831 s each on 16 vCPUs (AMD EPYC).", "levels of the glass in our DFT code, once with HSE06 and twice with dielectric-dependent PBE0, 6 runs (100 atoms): 531 to 915 s each on 16 vCPUs (AMD EPYC, Intel Xeon).", "melt and quench of the insulator on the channel with PET-MAD, 10 runs (224 atoms): 529 to 1,163 s each on 16 vCPUs (AMD EPYC, Intel Xeon).", "r²SCAN relaxation of the stack in our DFT code, 10 runs (224 atoms): 312 to 574 s each on 16 vCPUs (AMD EPYC, Intel Xeon)."]}